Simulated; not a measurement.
{"formula": "CaHgP2O7", "space_group": "P-1", "property": "spin–orbit splittings at the band edges", "method": {"name": "r²SCAN with spin–orbit coupling", "program": "dft", "known_error": "In our tests on 11 semiconductors with no atom heavier than tellurium, r²SCAN's split-off energies were typically 5% under the measured ones (in Carrier and Wei, arXiv:cond-mat/0403409), while its gaps are usually too narrow, and its spin splittings have had only one test against measurement (Sakano et al., arXiv:1205.3005)."}, "notes": ["The bands, and so the gap, were made self-consistent with spin–orbit coupling, with no atom moved.", "The crystal has an inversion, which with time reversal keeps every level twofold, so no band's spins are split.", "Coordinates of k are in the reciprocal axes of the conventional cell.", "The remaining notes are on the crystal's structure and ground state.", "The gap in r²SCAN is typically 20 to 30% too narrow, by our tests."], "structure": {"cell": {"a": 6.567, "b": 6.655, "c": 6.782, "alpha": 85.32, "beta": 88.08, "gamma": 66.48}, "sites": [["Ca", "2i", 0.206, 0.2547, 0.3874], ["Hg", "2i", 0.2382, 0.8871, 0.859], ["P", "2i", 0.2857, 0.7572, 0.3623], ["P", "2i", 0.302, 0.3688, 0.8721], ["O", "2i", 0.1245, 0.6018, 0.8684], ["O", "2i", 0.1501, 0.955, 0.2191], ["O", "2i", 0.1626, 0.6192, 0.4414], ["O", "2i", 0.244, 0.2199, 0.7474], ["O", "2i", 0.3811, 0.8483, 0.5187], ["O", "2i", 0.3807, 0.2636, 0.0788], ["O", "2i", 0.4868, 0.5989, 0.2348]], "relaxed_in": "r²SCAN", "starting_structure": "a guess, made by putting other elements into another crystal's structure, and relaxing or resizing it with learned potentials"}, "values": {"r²SCAN_gap_without_the_coupling_eV": 2.82, "r²SCAN_gap_with_the_coupling_eV": 2.79, "valence_top_at": "near k = (−0.08, 0.47, 0.43)", "conduction_bottom_at": "Γ", "valence_spin_splitting_meV": 0, "valence_spin_splitting_coefficient_α_eV_Å": 0, "conduction_spin_splitting_meV": 0, "conduction_spin_splitting_coefficient_α_eV_Å": 0}, "ground_state": {"method": "r²SCAN", "program": "dft", "energy_above_hull_meV_per_atom": 0, "magnetic_order": "none"}, "notes_on_the_results": {"notes": ["Without the coupling, neither edge is a threefold level that lies clear of the other bands, so no split-off energy is given."]}, "run_times": {"this_property": ["r²SCAN+SOC single point with band energies (22 atoms, 48 k-points, with a search for the band edges over many further k-points): 18 s on 16 vCPUs (AMD EPYC)."]}}